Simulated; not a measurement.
{"formula": "Mg2Pd3Au4", "space_group": "C2/m", "property": "plasma frequency and Fermi velocity", "method": {"name": "r²SCAN", "program": "The DFT code and BoltzTraP2 26.3.1", "known_error": "In our tests on 28 metals, its plasma frequencies missed the measured ones by 13% in the median and were mostly too high, most of all in the magnets Fe and FeSn, at 1.7 and 2.6 times the measured."}, "notes": ["BoltzTraP2 interpolated the bands from 2921 irreducible k-points. The sums over the Fermi surface are at 300 K, without spin–orbit coupling. The plasma frequency is Drude's, unscreened. All electrons are taken to have one mean free path λ, which isn't calculated. Correlations that make electrons heavier are left out."], "structure": {"cell": {"a": 9, "b": 4.056, "c": 8.503, "beta": 108.48}, "sites": [["Mg", "4i", 0.3304, 0, 0.7712], ["Pd", "2a", 0, 0, 0], ["Pd", "4i", 0.3336, 0, 0.4444], ["Au", "4i", 0.0036, 0, 0.3345], ["Au", "4i", 0.3347, 0, 0.1091]], "relaxed_in": "r²SCAN", "starting_structure": "a calculated one from the Alexandria database"}, "values": {"plasma_frequency_eV": 6.02, "rms_fermi_velocity_1e5_m_per_s": 8.64, "resistivity_times_mean_free_path_1e-16_ohm_m2": 12.2, "lowest_plasma_frequency_eV": 5.63, "highest_plasma_frequency_eV": 6.3, "resistivity_times_mean_free_path_along_best_axis_1e-16_ohm_m2": 11.2, "resistivity_times_mean_free_path_along_worst_axis_1e-16_ohm_m2": 13.6}, "ground_state": {"method": "r²SCAN", "program": "dft", "energy_above_hull_meV_per_atom": 45, "magnetic_order": "none"}, "notes_on_the_results": {"notes": ["The plasma frequency is 6.30 eV at 4° from [101], 6.11 along b and 5.63 at 8° from [10−1], with a root mean square of 6.02. On their own k-mesh, these sums have 0.30 states per eV and atom at the Fermi level.", "The resistivity times λ is 11.2 × 10⁻¹⁶ Ω m² at 9° from [101], 11.9 along b and 13.6 at 13° from [10−1], with a harmonic mean of 12.2."]}, "run_times": {"this_property": ["r²SCAN single point with band energies, 9 runs (9 atoms, 300 k-points): from 13 s (bands at 163 k-points) to 25 s (bands at 974 k-points) on 16 vCPUs (AMD EPYC), summing to 2.8 min.", "BoltzTraP2, band interpolation and Boltzmann transport, 4 runs (9 atoms, 5 bands): from 14 s (404 irreducible k-points) to 64 s (2,921 irreducible k-points) on 4 vCPUs (AMD EPYC), summing to 1.9 min.", "Together these used 53 vCPU-minutes."]}}